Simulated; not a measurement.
{"formula": "CrSnSbO6", "space_group": "P-31c", "property": "magnetic ordering temperature, exchange couplings and magnons", "method": {"name": "r²SCAN+U (U = 1 eV on Cr) fit to collinear orders' energies, with a classical Monte Carlo", "program": "The DFT code and UppASD 6.0.2", "known_error": "On oxides and fluorides with a U it was mostly too low, and came within a quarter of the measured ordering temperature for 7 of 9 in our first test but only 1 of 11 in a second, where it gave 0.1 to 2 times the measured one, and it was far too high for a ferromagnetic iodide."}, "notes": ["These values belong to the calculated collinear order, which may well not be the real one, and another order would have others.", "The couplings are from the energies of collinear orders, with the relaxed crystal held. 11 runs were made, in cells of up to 36 atoms. The k-meshes have 24 to 48 points.", "The model leaves out anisotropy, which can hold a collinear order against a small gain.", "The Curie–Weiss temperature is much rougher than an ordering temperature, and can have the wrong sign where couplings compete.", "A coupling's neighbours are the number of such pairs that an atom of its first site has, on average.", "With the same couplings, quantum spins S would have mean-field and Curie–Weiss temperatures (S + 1)/S times as large as these classical ones.", "With a U the couplings and magnons may still be too strong. Classical spins order too low, which can hide that in the temperature.", "The values leave out spin–orbit coupling.", "The remaining notes are on the crystal's structure and ground state.", "In our tests on oxides, the gap in r²SCAN with a U missed measured ones by 0.5 eV on average, and was about as often too wide as too narrow.", "r²SCAN+U can choose the wrong magnetic order, or give one to a crystal that really has none."], "caution": "Some of these results are doubtful; see the notes after them.", "structure": {"cell": {"a": 5.083, "c": 8.888}, "sites": [["Cr", "2c", "1/3", "2/3", 0.25], ["Sn", "2b", 0, 0, 0], ["Sb", "2d", "2/3", "1/3", 0.25], ["O", "12i", 0, 0.3425, 0.6302]], "relaxed_in": "r²SCAN+U (U = 1 eV on Cr)", "starting_structure": "a calculated one from the Alexandria database"}, "values": {"neel_temperature_K": null, "mean_field_temperature_K": null, "curie_weiss_temperature_K": -20, "model_keeps_the_order": false, "magnon_bandwidth_meV": null, "mean_spins_with_what_they_induce_μB": {"Cr": 3.0}, "chief_couplings": [{"pair": "Cr–Cr", "distance_Å": 5.08, "neighbours": 6, "spins": "67% opposed", "J_meV": -0.88}, {"pair": "Cr–Cr", "distance_Å": 5.33, "neighbours": 6, "spins": "33% opposed", "J_meV": 0.02}, {"pair": "Cr–Cr", "distance_Å": 7.36, "neighbours": 6, "spins": "opposed", "J_meV": -0.01}]}, "ground_state": {"method": "r²SCAN+U", "program": "dft", "energy_above_hull_meV_per_atom": 56, "magnetic_order": "antiferromagnetic"}, "notes_on_the_results": {"notes": ["They are fitted to E = −Σ J e·e over pairs of unit vectors, so a positive J favours parallel spins. There are 4 couplings, out to 8.9 Å, which take in those of longer bonds. Of the couplings, 1 is too small to tell from none, and taken as none. The fit has no separate term for one bond within that reach, at 8.80 Å, so its coupling is either missing or taken in by others. The fit misses the energies by 0.00 meV per spin, where those energies span 3.6 meV per spin.", "All of one atom's couplings add up to: Cr +1.84 meV. In such a sum each counts as positive where it favours this order. In the model, parallel spins lie 3.5 meV per spin above this order, with the structure held.", "Cooled in UppASD, the model ends in a spiral or canted state, 0.41 meV per spin below this order. That gain is 30.8% of the cooled state's energy. In that state the Cr–Cr pairs at 5.08 Å that are parallel in this order have a mean cosine of −0.50, and the Cr–Cr pairs at 5.08 Å that are opposed in this order have a mean cosine of −0.50.", "In a classical Monte Carlo (UppASD) the cooled state orders at 3.1 K, against 10 K in mean field. Since that state isn't the collinear order that was calculated, neither of its temperatures is given as a value. In two directions or three the order has next to no stiffness against a slow twist, since its couplings are weak there, or cancel. The Monte Carlo's figure then rests on what little holds the order together, and on the shape of the sample that was simulated, so it isn't given as a value. Whether and where the real crystal orders would also depend on quantum fluctuations and on the anisotropy, which is left out.", "The remaining notes are on the crystal's structure and ground state.", "The crystal lies 56 meV per atom above another structure of this formula, one from the Materials Project in space group P4_2nm."]}, "run_times": {"this_property": ["r²SCAN+U single point, 9 runs (36 atoms, spin-polarised): from 11 s to 19 s (both of those: 24 k-points) on 16 vCPUs, summing to 2.1 min.", "r²SCAN+U single point, 2 runs (18 atoms, 48 k-points, spin-polarised): 11 to 14 s each on 4 vCPUs (AMD EPYC).", "UppASD, classical Heisenberg Monte Carlo temperature scan with the model's ground state (4 spins and 36 couplings per cell, supercells of some thousands of spins): 55 s on 16 vCPUs (AMD EPYC).", "Together these used 50 vCPU-minutes."]}}